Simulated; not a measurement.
{"formula": "CoCO3", "space_group": "R-3c", "property": "orbital make-up of the electronic states", "method": {"name": "r²SCAN+U (U = 2.3 eV on Co), with Löwdin's projections of the states", "program": "our DFT code", "known_error": "In our tests on eleven compounds of Cr to Ni, VASP's U, which acts on other orbitals than our DFT code's, gave the d states 1 to 9 points more of the valence edge, in one made the lowest empty state another band's, and moved the d states' centre up by up to 0.4 eV and the anion's p down by up to 0.6 in the five where those were compared, while another choice of orbitals often changes a share by 10 to 60% of itself."}, "notes": ["Our DFT code projects the states on free atoms' orbitals, made orthogonal by Löwdin's method, and our own script averages over energy, so counts and shares are approximate.", "A shell's centre is the mean energy of the middle 80% of its filled states, over all its element's atoms, and its marks are the means around their 10% and 90% points. Its count includes its share of the bonds, so a formally empty shell has one too.", "What a shell has below the lowest energy that is counted, as in the 2s bands of N, O and F, is left out, so its count can be short.", "Energies are from the valence-band top, and states are counted down to −12 eV. A shell may have gaps between its marks, so its centre is a mean and needn't be a level. Weight in a distant band can pull a mark far out, and the centre too.", "The U lowers the filled states of the shell that it acts on and raises the empty ones, so these figures depend on its size.", "The shares of the highest filled and the lowest empty state are means over any states that are degenerate with them. Those within 0.3 eV can differ, since a flatter band nearby can outweigh that state.", "The rest of the states lies in shells that aren't named, such as most elements' outer s, or in no orbital, as between the atoms. Most metals' empty p shells aren't projected on, so their neighbours' counts and shares take in part of that weight.", "The remaining notes are on the crystal's structure and ground state.", "In our tests on oxides, the gap in r²SCAN with a U missed measured ones by 0.5 eV on average, and was about as often too wide as too narrow.", "r²SCAN+U can choose the wrong magnetic order, or give one to a crystal that really has none."], "caution": "The crystal's structure or ground state is in some doubt; see the notes after the results.", "values": {"filled_shells": {"Co 3d": {"electrons_per_atom": 7.2, "centre_eV": -2.44, "lower_mark_eV": -5.2, "upper_mark_eV": -0.4}, "C 2p": {"electrons_per_atom": 1.4, "centre_eV": -6.97, "lower_mark_eV": -7.8, "upper_mark_eV": -4.4}, "O 2p": {"electrons_per_atom": 4.8, "centre_eV": -4.19, "lower_mark_eV": -8.2, "upper_mark_eV": -1.1}}, "shares_within_0.3_eV_of_the_valence_band_top_percent": {"Co 3d": 52, "O 2p": 46, "the rest": 2}, "shares_within_0.3_eV_of_the_conduction_band_bottom_percent": {"Co 3d": 92, "C 2p": 3, "O 2p": 3, "the rest": 2}, "shares_of_the_highest_filled_state_percent": {"Co 3d": 52, "O 2p": 47, "the rest": 1}, "shares_of_the_lowest_empty_state_percent": {"Co 3d": 83, "C 2p": 11, "O 2p": 2, "the rest": 4}}, "structure": {"cell": {"a": 4.673, "c": 14.861}, "sites": [["Co", "6b", 0, 0, 0], ["C", "6a", 0, 0, 0.25], ["O", "18e", 0.275, 0, 0.25]], "relaxed_in": "r²SCAN+U (U = 2.3 eV on Co)", "starting_structure": "a measured one from the Crystallography Open Database"}, "ground_state": {"method": "r²SCAN+U", "program": "our DFT code", "energy_above_hull_meV_per_atom": 0, "magnetic_order": "antiferromagnetic"}, "notes_on_the_results": {"notes": ["The remaining notes are on the crystal's structure and ground state.", "The electrons with a U may settle in several states, and this is the lowest that a search found in this cell."]}, "run_times": {"this_property": ["Our DFT code, r²SCAN+U single point with density of states (10 atoms, 7×7×7 k-mesh, 14×14×14 k-mesh for the density of states, spin-polarised): 17 s on 16 vCPUs (AMD EPYC)."]}}